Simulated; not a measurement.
{"formula": "Ti4MnRh", "space_group": "P4/mmm", "property": "magnetic moments under pressure", "method": {"name": "r²SCAN, from cells of slightly less and more volume with the shape and atoms relaxed, at 0 K", "program": "dft", "known_error": "In our tests of r²SCAN on three strongly magnetic metals, the net moment's fall with pressure was within 12% of the measured one in two of them, but three times too small in YFe₂, and in 29 crystals whose d ln m/d ln V was 1 or more, another meta-GGA found no magnetic order in half, and typically differed by a factor of two in the rest."}, "notes": ["The remaining notes are on the crystal's structure and ground state.", "r²SCAN can give a metal moments that are too large, or that the real one lacks, and can choose the wrong order."], "caution": "Some of these results are doubtful; see the notes after them.", "values": {"log_moment_slope_with_log_volume": null, "hydrostatic_bulk_modulus_GPa": null}, "structure": {"cell": {"a": 3.06, "c": 9.623}, "sites": [["Ti", "2g", 0, 0, 0.337], ["Ti", "2h", 0.5, 0.5, 0.1518], ["Mn", "1a", 0, 0, 0], ["Rh", "1d", 0.5, 0.5, 0.5]], "relaxed_in": "r²SCAN", "starting_structure": "a calculated one from the Open Quantum Materials Database"}, "ground_state": {"method": "r²SCAN", "program": "dft", "energy_above_hull_meV_per_atom": 59, "magnetic_order": "antiferromagnetic"}, "notes_on_the_results": {"notes": ["Under pressure the stress doesn't follow the strain smoothly, as happens near a transition, so the numbers that follow may be far off, and don't count as results. With 2% less and more volume (steps of 0.02 in ln V), and the shape and atoms relaxed, in the same magnetic order, the pressure changes by +2.35 and −1.09 GPa, which is a bulk modulus of 86.1 GPa. Each 1% of volume changes a by 0.33% and c by 0.35%. The integral of the spin density's size, which is 0.59 μB per atom, changes by −18.57% when squeezed and by +24.45% when stretched, so d ln m/d ln V is 10.75.", "Its elastic constants didn't settle whether the structure is mechanically stable, and these results are for it with its symmetry kept."]}, "run_times": {"this_property": ["r²SCAN relaxation in a fixed cell, 7 runs (12 atoms, 512 k-points, spin-polarised): from 30 s (4 steps) to 62 s (6 steps) on 16 vCPUs, summing to 5.0 min."]}}